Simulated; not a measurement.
{"formula": "La5Ni6In11", "space_group": "Cmmm", "property": "surface energy and work function", "of": {"face": "(1 0 0)", "terminations": ["Ni, with 2 Ni at 0.74 Å beneath it as cut", "LaIn5, with Ni at 1.33 Å beneath it as cut"]}, "method": {"name": "r²SCAN on a slab", "program": "dft", "known_error": "In our r²SCAN tests, work functions were 0.2 eV too low on average and up to 0.7 (37 faces of 16 crystals), and five elements' mean surface energies within 21% of measurement; compounds' are untested."}, "notes": ["The slab has no spin, so any moment that Ni would take up at the face is left out.", "The surface stress is rough: in our test on one face of a metal, it went from 0.8 to 1.9 N/m with the mesh and the thickness.", "The cut breaks 16.8 La–In (3.27 to 3.60 Å), 9.1 In–In (3.14 to 3.18 Å), 9.1 Ni–In (2.60 to 2.73 Å), 6.1 La–Ni (3.28 Å) and 1.5 Ni–Ni (2.67 Å) bonds per nm², for the two new faces together.", "The slab's two sides differ, so its energy and stress are their means, and any pair of numbers is in the order of the terminations.", "The slab is bare and stoichiometric. A learned potential (PET-OMat) chose its cut and starting positions, from which r²SCAN relaxed it, with its middle held. A reconstruction may have been missed, and no other thickness was tried."], "values": {"mean_surface_energy_J_per_m2": 1.09, "work_function_eV": [3.93, 3.73], "mean_tensile_surface_stress_averaged_over_directions_N_per_m": 1.3, "outer_atoms_move_out_from_slab_middle_A": [{"Ni": -0.36}, {"La": -0.24, "In": {"least": -0.04, "greatest": 0.1}}]}, "structure": {"cell": {"a": 14.73, "b": 14.703, "c": 4.462}, "sites": [["La", "2a", 0, 0, 0], ["La", "8q", 0.174, 0.362, 0.5], ["Ni", "4g", 0.4094, 0, 0], ["Ni", "8q", 0.1406, 0.0832, 0.5], ["In", "2c", 0.5, 0, 0.5], ["In", "4g", 0.2258, 0, 0], ["In", "4i", 0, 0.3376, 0], ["In", "4j", 0, 0.192, 0.5], ["In", "8p", 0.1538, 0.1901, 0]], "relaxed_in": "r²SCAN", "starting_structure": "a calculated one from the Materials Project", "slab": {"atoms": 44, "thickness_A": 14.7, "surface_cell": {"a": 4.46, "b": 14.7, "gamma": 90.0}}}, "ground_state": {"method": "r²SCAN", "program": "dft", "energy_above_hull_meV_per_atom": 0, "magnetic_order": "none"}, "notes_on_the_results": {"notes": ["Another cut of this face gives 1.05 J/m², as the mean of its two sides.", "Another cut of this face gives 1.13 J/m²."]}, "run_times": {"this_property": ["The learned potential PET-OMat, first guess at the structure, which DFT may not use (22 atoms): 9 s on 4 vCPUs (Intel Xeon).", "The learned potential PET-OMat, screening and relaxations of candidate slabs, 3 runs (at most 112 atoms): from 61 s (1 face) to 3.4 min (13 faces) on 16 vCPUs (AMD EPYC), summing to 5.7 min.", "r²SCAN relaxation in a fixed cell, 6 runs (cell with vacuum): from 71 s (44 atoms, 27 k-points, 4 steps) to 7.0 min (88 atoms, 15 k-points, 6 steps) on 16 vCPUs (Intel Xeon), summing to 17 min.", "r²SCAN single point, 11 runs: from 95 s (44 atoms, 52 k-points, cell with vacuum) to 8.9 min (88 atoms, 28 k-points, cell with vacuum) on 16 vCPUs (Intel Xeon), summing to 30 min.", "Together these used 14 vCPU-hours.", "These runs were for 6 cuts of its faces together."]}}